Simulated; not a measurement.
{"formula": "Sr2ZnSi2O7", "space_group": "P-42_1m", "property": "electronic permittivity and Born charges", "method": {"name": "HSE06 perturbation theory, with the ions held, on the structure from r²SCAN", "program": "dft", "known_error": "In our tests of HSE06 on 19 crystals without moments, the electronic permittivity was typically 2% from the measured one, and at worst 35% too low."}, "notes": ["The indices and the reflectance, at normal incidence, hold well below the gap and above the vibrations, and the polarisability is by Clausius and Mossotti's relation. A single permittivity is a mean over directions, and the single index and the reflectance follow from the mean electronic permittivity. The principal indices are listed lowest first, and the birefringence is their spread.", "Tensors have x along a and y in the plane of a and b, and a Born tensor is that of the atom at its site's listed position, with a row for each direction of the field. An element's sites are numbered in the structure's order.", "The structure's stability wasn't tested in HSE06.", "The remaining notes are on the crystal's structure and ground state.", "The gap in r²SCAN is typically 20 to 30% too narrow, by our tests."], "values": {"electronic_permittivity": 2.74, "refractive_index": 1.65, "principal_refractive_indices": [1.65, 1.657, 1.657], "birefringence": 0.007, "reflectance_below_the_gap": 0.061, "electronic_polarisability_Å3_per_formula_unit": 14.5, "electronic_permittivity_tensor": [[2.75, 0, 0], [0, 2.75, 0], [0, 0, 2.72]], "born_charges_e": [{"site": "Sr", "mean": 2.46, "tensor": [[2.4, 0.23, -0.11], [0.23, 2.4, -0.11], [-0.08, -0.08, 2.59]]}, {"site": "Zn", "mean": 2.05, "tensor": [[2.29, 0, 0], [0, 2.29, 0], [0, 0, 1.57]]}, {"site": "Si", "mean": 2.92, "tensor": [[2.93, 0.03, -0.03], [0.03, 2.93, -0.03], [0, 0, 2.9]]}, {"site": "O1", "mean": -1.94, "tensor": [[-2.13, 0.78, 0], [0.78, -2.13, 0], [0, 0, -1.57]]}, {"site": "O2", "mean": -1.79, "tensor": [[-1.56, -0.1, -0.04], [-0.1, -1.56, -0.04], [0, 0, -2.25]]}, {"site": "O3", "mean": -1.82, "tensor": [[-1.67, -0.22, 0.06], [-0.27, -2.18, -0.11], [0.07, 0.01, -1.62]]}]}, "structure": {"cell": {"a": 8.002, "c": 5.169}, "sites": [["Sr", "4e", 0.1655, 0.6655, 0.4931], ["Zn", "2a", 0, 0, 0], ["Si", "4e", 0.3613, 0.8613, 0.0529], ["O", "2c", 0, 0.5, 0.8393], ["O", "4e", 0.3603, 0.8603, 0.7432], ["O", "8f", 0.0799, 0.1903, 0.8012]], "relaxed_in": "r²SCAN", "starting_structure": "a calculated one from the Materials Project"}, "ground_state": {"method": "r²SCAN", "program": "dft", "energy_above_hull_meV_per_atom": 0, "magnetic_order": "none"}, "run_times": {"this_property": ["HSE06 single point (24 atoms, 8 k-points): 15 s on 16 vCPUs (AMD EPYC).", "HSE06 DFPT permittivity and Born charges with their ground state (24 atoms, 8 k-points): 3.3 min on 16 vCPUs (AMD EPYC).", "Together these used 57 vCPU-minutes."]}}